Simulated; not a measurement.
{"series": "Ru in place of Al at the interfaces of CuAl2 (θ phase)", "what_changes": "the other material or the faces that meet", "about": "These values are gathered from the members' own records, and the series may have further members that aren't given here. A pair of members is compared in the methods that have both. The methods disagree on it if two put it in opposite orders, each by more than any stated margin, and it's otherwise too close to tell if one is within that margin. Signs are counted likewise. A percentage is null where the mean size is within the margin. Agreement between methods doesn't show that they're right.", "quantities": [{"quantity": "segregation energy, in eV: the guest's lowest form at the interface less its lowest in the bulk, so negative where it's bound", "methods_and_checks": [{"for": ["coincidence interface of Al-terminated θ-CuAl2(001) with two sheets of graphene"], "about": "r²SCAN+rVV10 relaxations, from a learned potential's search, with the other methods as single points on those structures, scaled to their own lattices. They're at 0 K, with one guest in a small periodic cell. A guest is kept to its named sort of site, in the bulk too, though it may prefer another. In our tests on 6 cases at interfaces, twice the area moved the lowest segregation energy by 0.04 eV on average (8% of the mean size, and at most 0.11 eV), and the change in the work of separation by 0.07 eV on average (8% of the mean size, and at most 0.18 eV). Harder searches on other potentials found a form over 0.05 eV lower, in the bulk or at the interface, in none of 20 random cases, and on the faces in 4 of 20. None of those tests had a compound wire or SiO2. Too few measurements could be compared to pass or fail our segregation energies at interfaces. Against the only one, a loosely measured enthalpy at Al's interface with Al₂O₃, r²SCAN bound the guest too weakly, by 57% of the measured size."}, {"for": ["coincidence interface of Al-terminated θ-CuAl2(001) with Ti(0001)", "coincidence interface of Al-terminated θ-CuAl2(001) with Ta-terminated WC-type TaN(0001)", "coincidence interface of Al-terminated θ-CuAl2(001) with O-terminated α-quartz SiO2(0001)"], "about": "r²SCAN relaxations, from a learned potential's search, with the other methods as single points on those structures, scaled to their own lattices. They're at 0 K, with one guest in a small periodic cell. A guest is kept to its named sort of site, in the bulk too, though it may prefer another. In our tests on 6 cases at interfaces, twice the area moved the lowest segregation energy by 0.04 eV on average (8% of the mean size, and at most 0.11 eV), and the change in the work of separation by 0.07 eV on average (8% of the mean size, and at most 0.18 eV). Harder searches on other potentials found a form over 0.05 eV lower, in the bulk or at the interface, in none of 20 random cases, and on the faces in 4 of 20. None of those tests had a compound wire or SiO2. Too few measurements could be compared to pass or fail our segregation energies at interfaces. Against the only one, a loosely measured enthalpy at Al's interface with Al₂O₃, r²SCAN bound the guest too weakly, by 57% of the measured size."}], "members": [{"member": "coincidence interface of Al-terminated θ-CuAl2(001) with two sheets of graphene", "note": "In RPBE+D4, at the interface, the program questioned a state or an energy (dispersion_reference_change).", "r²SCAN+rVV10": -0.17, "rev-vdW-DF2": -0.24, "RPBE+D4": -0.11}, {"member": "coincidence interface of Al-terminated θ-CuAl2(001) with Ti(0001)", "note": "In r²SCAN, at the interface, the cell without the guest is magnetic, which may be an artefact.", "r²SCAN": -1.17, "PBEsol": -1.06, "RPBE": -1.07}, {"member": "coincidence interface of Al-terminated θ-CuAl2(001) with Ta-terminated WC-type TaN(0001)", "note": "Unlike atoms of the wire have changed places beside the clean interface, so some may lie on the other element's sites. Sites here are named by their atoms in the clean cell. So a guest or vacancy in such an atom's place is really on the other sublattice, and its binding includes that antisite's removal, while the other element in its place restores the crystal's order.", "r²SCAN": -1.12, "PBEsol": -0.99, "RPBE": -1.0}, {"member": "coincidence interface of Al-terminated θ-CuAl2(001) with O-terminated α-quartz SiO2(0001)", "note": "A form at the interface that relaxed about 0.4 eV lower isn't counted, since in it the host slid or rebuilt. A form that counts at the interface moves three or more of the host's atoms by over 0.6 Å in this narrow cell, so its energy may depend on the coverage. ", "r²SCAN": -0.74, "PBEsol": -0.67, "RPBE": -0.83}], "agreement": {"margin": 0.05, "all methods": {"on_each_member's_sign": {"agree": 4, "disagree": 0}, "on_each_pair's_order": {"agree": 2, "disagree": 0, "too_close_to_tell": 1}}, "PBEsol against r²SCAN": {"on_each_member's_sign": {"agree": 3, "disagree": 0}, "on_each_pair's_order": {"agree": 2, "disagree": 0, "too_close_to_tell": 1}, "mean_difference": 0.103, "mean_absolute_difference_as_percent_of_the_mean_size": 10.2, "mean_absolute_difference_in_changes_between_members_as_percent_of_their_mean_size": 14.0}, "RPBE against r²SCAN": {"on_each_member's_sign": {"agree": 3, "disagree": 0}, "on_each_pair's_order": {"agree": 2, "disagree": 0, "too_close_to_tell": 1}, "mean_difference": 0.0433, "mean_absolute_difference_as_percent_of_the_mean_size": 10.2, "mean_absolute_difference_in_changes_between_members_as_percent_of_their_mean_size": 48.8}}}, {"quantity": "change in the ideal work of separation, in eV for each guest, when the interface is parted into two free faces, with the guest on the face of the wire", "methods_and_checks": [{"for": ["coincidence interface of Al-terminated θ-CuAl2(001) with two sheets of graphene"], "about": "r²SCAN+rVV10 relaxations, from a learned potential's search, with the other methods as single points on those structures, scaled to their own lattices. They're at 0 K, with one guest in a small periodic cell. A guest is kept to its named sort of site, in the bulk too, though it may prefer another. In our tests on 6 cases at interfaces, twice the area moved the lowest segregation energy by 0.04 eV on average (8% of the mean size, and at most 0.11 eV), and the change in the work of separation by 0.07 eV on average (8% of the mean size, and at most 0.18 eV). Harder searches on other potentials found a form over 0.05 eV lower, in the bulk or at the interface, in none of 20 random cases, and on the faces in 4 of 20. None of those tests had a compound wire or SiO2. This sort missed its lab check, of the sign of a guest's effect on adhesion. With the guest in the lowest form that counted on either face, r²SCAN (in some cases r²SCAN+rVV10) had the right sign in 12 of 13 cases where it lowers a measured adhesion, and in 6 of 11 where it raises one (3 of 11 before we found values on oxides' faces unsound, and stopped counting them). With the guest kept on the wire's face those were 9 of 13 and 9 of 11. Most of the measurements are loose, and a bare face can be far more reactive than a real one."}, {"for": ["coincidence interface of Al-terminated θ-CuAl2(001) with Ti(0001)", "coincidence interface of Al-terminated θ-CuAl2(001) with Ta-terminated WC-type TaN(0001)", "coincidence interface of Al-terminated θ-CuAl2(001) with O-terminated α-quartz SiO2(0001)"], "about": "r²SCAN relaxations, from a learned potential's search, with the other methods as single points on those structures, scaled to their own lattices. They're at 0 K, with one guest in a small periodic cell. A guest is kept to its named sort of site, in the bulk too, though it may prefer another. In our tests on 6 cases at interfaces, twice the area moved the lowest segregation energy by 0.04 eV on average (8% of the mean size, and at most 0.11 eV), and the change in the work of separation by 0.07 eV on average (8% of the mean size, and at most 0.18 eV). Harder searches on other potentials found a form over 0.05 eV lower, in the bulk or at the interface, in none of 20 random cases, and on the faces in 4 of 20. None of those tests had a compound wire or SiO2. This sort missed its lab check, of the sign of a guest's effect on adhesion. With the guest in the lowest form that counted on either face, r²SCAN (in some cases r²SCAN+rVV10) had the right sign in 12 of 13 cases where it lowers a measured adhesion, and in 6 of 11 where it raises one (3 of 11 before we found values on oxides' faces unsound, and stopped counting them). With the guest kept on the wire's face those were 9 of 13 and 9 of 11. Most of the measurements are loose, and a bare face can be far more reactive than a real one."}], "members": [{"member": "coincidence interface of Al-terminated θ-CuAl2(001) with two sheets of graphene", "note": "In RPBE+D4, at the interface, the program questioned a state or an energy (dispersion_reference_change). In RPBE+D4, on the faces, the program questioned a state or an energy (dispersion_reference_change).", "r²SCAN+rVV10": -0.06, "rev-vdW-DF2": -0.08, "RPBE+D4": -0.12}, {"member": "coincidence interface of Al-terminated θ-CuAl2(001) with Ti(0001)", "note": "In r²SCAN, at the interface, the cell without the guest is magnetic, which may be an artefact. In r²SCAN, PBEsol and RPBE, on the faces, the cell without the guest is magnetic, and the guest can change its moments. The clean CuAl2 parts more easily within itself, so this isn't where the joint would break, and its own atoms may also gain by staying on the other face. So its faces are metastable, and the value of a guest that disturbs them is unsure by up to about 0.3 eV.", "r²SCAN": 0.85}, {"member": "coincidence interface of Al-terminated θ-CuAl2(001) with Ta-terminated WC-type TaN(0001)", "note": "In r²SCAN, on the faces, the cell without the guest is magnetic, which may be an artefact. The clean CuAl2 parts more easily within itself, so this isn't where the joint would break, and its own atoms may also gain by staying on the other face. So its faces are metastable, and the value of a guest that disturbs them is unsure by up to about 1.5 eV. Unlike atoms of the wire have changed places beside the clean interface, so some may lie on the other element's sites. Sites here are named by their atoms in the clean cell. So a guest or vacancy in such an atom's place is really on the other sublattice, and its binding includes that antisite's removal, while the other element in its place restores the crystal's order.", "r²SCAN": -0.97, "PBEsol": -0.98, "RPBE": -1.02}, {"member": "coincidence interface of Al-terminated θ-CuAl2(001) with O-terminated α-quartz SiO2(0001)", "note": "A form at the interface that relaxed about 0.4 eV lower isn't counted, since in it the host slid or rebuilt. A form that counts at the interface moves three or more of the host's atoms by over 0.6 Å in this narrow cell, so its energy may depend on the coverage. In r²SCAN, PBEsol and RPBE, on the faces, the cell without the guest is magnetic, and the guest can change its moments. The clean CuAl2 parts more easily within itself, so this isn't where the joint would break, and its own atoms may also gain by staying on the other face. So its faces are metastable, and the value of a guest that disturbs them is unsure by up to about 2.6 eV. The bare oxygen-rich face is far more reactive than a real one, and the lowest way of pairing its oxygens wasn't searched for.", "r²SCAN": 0.37, "PBEsol": 0.26, "RPBE": 0.38}]}]}